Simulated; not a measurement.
{"formula": "MnCo2Sn3", "space_group": "Cmmm", "property": "magnetocrystalline anisotropy and orbital moments", "method": {"name": "r²SCAN with spin–orbit coupling, in the projected form, by second variation, summed by tetrahedra, without the spins' canting", "program": "dft", "known_error": "On 20 ferromagnetic metals in our tests, given their measured structures and orders, it had the measured easy direction for 16 and the anisotropy constant within a factor of two for 10, but another order can reverse its sign. r²SCAN has no unique form for spins that can tilt. On 60 random magnets with small cells, in the DFT code but with smearing, older PAW data and coarser k-meshes, the spin–orbit part in its multicollinear form, which we trust less, differed from the projected form's by a median of 21%, and had the other sign for 6."}, "notes": ["The anisotropy is for 0 K, and includes the dipolar energy. We haven't tested the orbital moments against measurements.", "The remaining notes are on the crystal's structure and ground state.", "r²SCAN puts the magnetic metals Cr, Fe and Co too low in energy beside many of their compounds, so one that has been made can seem unstable, most of all where that element is among its competing phases. r²SCAN puts grey tin, the reference for Sn, about 0.1 eV per atom too far below white tin, the metal (against the real difference in Mehl et al., arXiv:2010.07168). So a metal's formation energy can be about 0.1 eV too high for each Sn atom, as our fit to measured intermetallics also finds, with a wide scatter. That changes its energy above the hull only where elemental Sn is a competing phase.", "A non-collinear magnetic order, of which none was calculated, may be lower.", "r²SCAN can give a metal moments that are too large, or that the real one lacks, and can choose the wrong order."], "caution": "Some of these results are doubtful; see the notes after them.", "values": {"anisotropy_constant_MJ_per_m3": 0.081, "anisotropy_energy_meV_per_magnetic_atom": 0.018, "easy_axis": "[1 −0.24 0]", "hard_axis": "[0.64 1 0]", "direction_is_clear_of_the_k_point_error": true, "orbital_moments_μB": {"spins along [1 −0.24 0]": {"Mn": 0.026, "Co": 0.071}, "spins along c": {"Mn": 0.021, "Co": 0.061}}}, "structure": {"cell": {"a": 5.464, "b": 8.919, "c": 4.401}, "sites": [["Mn", "2a", 0, 0, 0], ["Co", "4e", 0.25, 0.25, 0], ["Sn", "2b", 0.5, 0, 0], ["Sn", "4j", 0, 0.1754, 0.5]], "relaxed_in": "r²SCAN", "starting_structure": "a calculated one from the Open Quantum Materials Database"}, "ground_state": {"method": "r²SCAN", "program": "dft", "energy_above_hull_meV_per_atom": 83, "magnetic_order": "antiferromagnetic"}, "notes_on_the_results": {"notes": ["In the calculated order, spins are opposed in 1/4 of the Co–Mn pairs at 2.62 Å and in half of the Co–Co pairs at 2.73 Å. The real crystal's pattern can be another.", "Spin–orbit coupling is added to the collinear state by second variation. In r²SCAN the spin moments within atomic spheres are Mn ±3.32; Co ±1.16 and ±0.98 μB. The magnetic atoms are taken to be those of Mn and Co.", "The easiest direction is [1 −0.24 0]. Spins along c cost 0.0182 meV per magnetic atom more, and along [0.64 1 0], the hardest, 0.2057. The barrier between the first two is K = 0.081 MJ/m³, to within about 0.015 from the k-points and how they are summed. The order has less symmetry than the crystal, and this is for the domain whose spins are reversed by the shortest step along [110] and kept by that along [1 −1 0].", "In meV per magnetic atom, the energy along c less that along [1 −0.24 0] is made of −0.0087 from spin–orbit coupling in second variation with smearing, +0.0065 from removing the smearing and +0.0204 from the dipolar fields between the atoms (without a sample's shape). Half the change in each element's spin–orbit energy is Mn −0.0569, Co +0.0031, Sn +0.0488. That splits what two elements cause together equally between them, and would add up to the first part if second order were exact. The shares leave out what removing the smearing adds, so they are at best a rough guide to which element causes the anisotropy.", "Orbital moments are means over a site's atoms, projected on orthogonalised (Löwdin) atomic orbitals, in second variation, and positive where parallel to the atom's spin.", "The elements' parts nearly cancel, so second variation may be far off a self-consistent result.", "The dipolar part is summed over the spin density of the run without spin–orbit coupling. It leaves out each atom's field on itself, taking an atom to be all the points that lie nearest to it. With touching spheres as the atoms, it would be +0.0205 meV per magnetic atom, in place of +0.0204.", "In its projected form, r²SCAN sees the spin density only along the direction that is being tested, so a tilt of the spins away from that direction has no exchange field. Symmetry lets the spins cant when they lie along some of these directions. The projected form leaves out the energy of that canting, which can exceed the whole anisotropy, and reverse its sign.", "The finest k-mesh has 1,568 points. The directions' energies are summed on it by tetrahedra, which have no smearing but converge more slowly with the k-mesh. The density, the spin and orbital moments and the elements' shares have a Gaussian smearing of 0.1 eV. The PAW data and the cutoff, of 561 eV, are the defaults of the DFT code.", "The remaining notes are on the crystal's structure and ground state.", "In its magnetic order, a distortion strains the crystal by up to 0.2% and shifts atoms by up to 0.06 Å, which is averaged out in the structure that is given."]}, "run_times": {"this_property": ["r²SCAN single point (12 atoms, 196 k-points, spin-polarised): 64 s on 8 vCPUs (Intel Xeon).", "NumPy and SciPy, dipolar sum over the spin density: 6 s on 8 vCPUs (Intel Xeon).", "r²SCAN single point with force-theorem magnetic anisotropy, continued from the converged state (12 atoms, 196 k-points, 1,568-point k-mesh for the non-self-consistent bands, spin-polarised): 16 min on 8 vCPUs (Intel Xeon).", "Together these used 2.3 vCPU-hours."]}}